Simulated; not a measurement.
{"series": "The residual resistivity of Ta (bcc) with F between the sites", "what_changes": "their number", "about": "These values are gathered from the members' own records, and the series may have further members that aren't given here. A pair of members is compared in the methods that have both. The methods disagree on it if two put it in opposite orders, each by more than any stated margin, and it's otherwise too close to tell if one is within that margin. Signs are counted likewise. A percentage is null where the mean size is within the margin. Agreement between methods doesn't show that they're right.", "quantities": [{"quantity": "the residual resistivity, in µΩ·cm", "methods_and_checks": ["The Kubo–Greenwood formula on plane-wave DFT in VASP, with our own extrapolation from an added scattering rate η to none, in three random supercells of about 200 sites, with their atoms at rest after relaxations by a learned potential and then PBEsol. That potential alone chose the place between the sites. The cells' scatter leaves a value unsure by several per cent or more, in all the methods alike, so close members' order is unsure. We didn't calculate whether a crystal would hold so much disorder. We compared about 680 of our results with about 3 defects for each 100 sites, in PBEsol, with the dilute limit by another method and program, which they needn't match exactly. In hosts with ample carriers, about 530 defects with no spin gave a median of 0.99 times that limit, with four fifths between 0.78 and 1.22 times, and all between 0.3 and 2.5. Another 70 weak scatterers, whose limit is under 5 µΩ·cm, gave 0.8 to 2.3 times, and 34 that were run with spin 0.2 to 1.9. In semimetals and other hosts with few carriers, 46 gave 0.1 to 3.3 times. That leaves out the cases that we call unresolved and ten whose guests lay in another place, and no larger amount was compared. The functionals share these errors, so their spread is no bound on them. This method narrowly passed its lab check on crystals. r²SCAN (or PBEsol, for three with moments) was off by a factor of 1.32 on average, where our limit for passing is 1.35, against the measured residual resistivities of 21 crystals with 2 to 26% of vacancies or solutes. It gave 0.6 to 1.3 times the measured value, but 3.5 times for one nitride whose perfect crystal is unstable. It put in the right order all ten pairs that differ only in amount, and whose measured values differ by over 20%. None had interstitials or exchanged atoms, and none was of NiAl, TiN, Ru, Mo, Rh or Ir."], "members": [{"member": "3.0 for each 100 of all its sites", "r²SCAN": 16.9, "PBEsol": 16.9, "LDA": 17.0}, {"member": "6.0 for each 100 of all its sites", "r²SCAN": 36.4, "PBEsol": 34.7, "LDA": 34.1}, {"member": "12.0 for each 100 of all its sites", "note": "A relaxation stopped early, with forces of up to 0.31 eV/Å and pressures of up to 0.1 GPa.", "r²SCAN": 77.2, "PBEsol": 72.9, "LDA": 71.1}], "agreement": {"margin": 2.0, "all methods": {"on_each_member's_sign": {"agree": 3, "disagree": 0}, "on_each_pair's_order": {"agree": 3, "disagree": 0}}, "PBEsol against r²SCAN": {"on_each_member's_sign": {"agree": 3, "disagree": 0}, "on_each_pair's_order": {"agree": 3, "disagree": 0}, "mean_difference": -2.0, "mean_absolute_difference_as_percent_of_the_mean_size": 4.6, "mean_absolute_difference_in_changes_between_members_as_percent_of_their_mean_size": 7.1}, "LDA against r²SCAN": {"on_each_member's_sign": {"agree": 3, "disagree": 0}, "on_each_pair's_order": {"agree": 3, "disagree": 0}, "mean_difference": -2.77, "mean_absolute_difference_as_percent_of_the_mean_size": 6.5, "mean_absolute_difference_in_changes_between_members_as_percent_of_their_mean_size": 10.3}}}]}